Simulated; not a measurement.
{"formula": "Ho2In", "space_group": "P6_3/mmc", "property": "plasma frequency and Fermi velocity", "method": {"name": "r²SCAN", "program": "Our DFT code and BoltzTraP2 26.3.1", "known_error": "In our tests on 28 metals, its plasma frequencies missed the measured ones by 13% in the median and were mostly too high, most of all in the magnets Fe and FeSn, at 1.7 and 2.6 times the measured."}, "notes": ["BoltzTraP2 interpolated the bands from 11760 irreducible k-points. The sums over the Fermi surface are at 300 K, without spin–orbit coupling. The plasma frequency is Drude's, unscreened. All electrons are taken to have one mean free path λ, which isn't calculated. Correlations that make electrons heavier are left out.", "These are the figures of the magnetic order that is given, and can change much with that order.", "The remaining notes are on the crystal's structure and ground state.", "Ho is calculated as trivalent, with its 4f electrons held in the core, so their moment and levels are left out. Its PAW file is pslibrary's, regenerated with an added f projector that was set by agreement with VASP."], "caution": "The crystal's structure or ground state is in some doubt; see the notes after the results.", "structure": {"cell": {"a": 5.334, "c": 6.675}, "sites": [["Ho", "2a", 0, 0, 0], ["Ho", "2c", "1/3", "2/3", 0.25], ["In", "2d", "1/3", "2/3", 0.75]], "relaxed_in": "r²SCAN", "starting_structure": "a measured one from the Crystallography Open Database"}, "values": {"plasma_frequency_eV": 2.94, "rms_fermi_velocity_1e5_m_per_s": 3.18, "resistivity_times_mean_free_path_1e-16_ohm_m2": 19.6, "lowest_plasma_frequency_eV": 2.68, "highest_plasma_frequency_eV": 3.39, "resistivity_times_mean_free_path_along_best_axis_1e-16_ohm_m2": 14.3, "resistivity_times_mean_free_path_along_worst_axis_1e-16_ohm_m2": 24.2, "spin_polarisation_of_current_percent": 32}, "ground_state": {"method": "r²SCAN", "program": "our DFT code", "energy_above_hull_meV_per_atom": 0, "magnetic_order_without_4f_moments": "ferromagnetic", "kind_of_order_is_decided_in_this_method": false}, "notes_on_the_results": {"notes": ["The plasma frequency is 2.68 eV in the ab plane and 3.39 along c, with a root mean square of 2.94.", "The resistivity times λ is 24.2 × 10⁻¹⁶ Ω m² in the ab plane and 14.3 along c, with a harmonic mean of 19.6.", "The mean plasma frequency is 2.38 eV for the majority spin and 1.71 eV for the minority spin, which add in squares. In these sums the two spins have 0.71 and 0.18 states per eV and atom, with root-mean-square velocities of 2.89 and 4.14 × 10⁵ m/s. With one relaxation time, the current's spin polarisation is 32%, in favour of the majority spin.", "The remaining notes are on the crystal's structure and ground state.", "An estimate puts this formula's other structure higher. It rests on a stored DFT result in VASP's r²SCAN, shifted by a fit to the scale of our DFT code's r²SCAN. Only the shift depends on a structure that a learned potential relaxed.", "The magnetic order is undecided, since the lowest states are too close to rank with confidence. DFT often gives a metal weak moments, outside its 4f shells, that the real one lacks, so this one's may not be real."]}, "run_times": {"this_property": ["Our DFT code, r²SCAN single point with band energies, 23 runs (6 atoms, 800 k-points, spin-polarised): from 14 s (bands at 48 k-points) to 62 s (bands at 1,470 k-points) on 16 vCPUs (AMD EPYC), summing to 12 min.", "BoltzTraP2, band interpolation and Boltzmann transport, 5 runs (6 atoms, 10 bands): from 4 s (48 irreducible k-points) to 30 s (1,596 irreducible k-points) on 4 vCPUs (AMD EPYC), summing to 52 s.", "BoltzTraP2, band interpolation and Boltzmann transport, 2 runs (6 atoms, 10 bands): 1.9 min (4,340 irreducible k-points) and 15 min (11,760 irreducible k-points) on 32 vCPUs (Intel Xeon).", "Together these used 12 vCPU-hours."]}}